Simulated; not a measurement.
{"formula": "LiSrBO3", "space_group": "P2_1/c", "property": "relaxed structure and ground state", "method": {"name": "revPBE", "program": "dft", "in_general": "The crystal is relaxed with density functional theory in a plane-wave PAW code, using revPBE, a GGA functional, with spin. DFT starts from a learned potential's guess (PET-MAD or PET-OMat) where that lies near the starting structure, and from the starting structure too where the guess goes far. A few collinear magnetic orders are tried wherever a moment survives, and the relaxation keeps the starting symmetry unless such an order lowers it. All this is at 0 K, for perfectly ordered crystals, without zero-point energy, spin–orbit coupling, a Hubbard U or long-range dispersion forces."}, "values": {"volume_Å3_per_atom": 12.56, "density_g_per_cm3": 3.38, "formation_energy_eV_per_atom": -2.522, "band_gap_eV": 4.42, "least_direct_gap_eV": 4.63, "magnetic_order": "none"}, "structure": {"cell": {"a": 6.787, "b": 6.727, "c": 7.997, "beta": 124.36}, "sites": [["Li", "4e", 0.089, 0.0979, 0.1889], ["Sr", "4e", 0.3389, 0.6181, 0.1282], ["B", "4e", 0.2385, 0.1273, 0.9269], ["O", "4e", 0.0661, 0.0995, 0.7194], ["O", "4e", 0.2538, 0.5096, 0.5652], ["O", "4e", 0.39, 0.2088, 0.4933]], "relaxed_in": "revPBE", "starting_structure": "a measured one from the Crystallography Open Database", "before_relaxation": {"space_group": "P2_1/c", "cell": {"a": 6.48, "b": 6.68, "c": 7.702, "beta": 123.11}, "sites": [["Li", "4e", 0.0928, 0.0914, 0.193], ["Sr", "4e", 0.3344, 0.6238, 0.1324], ["B", "4e", 0.2384, 0.1326, 0.927], ["O", "4e", 0.0618, 0.1105, 0.7178], ["O", "4e", 0.2596, 0.5103, 0.5633], ["O", "4e", 0.3867, 0.2007, 0.494]]}}, "measured": ["Measured at an unlisted temperature: a = 6.480 Å, b = 6.680 Å, c = 7.702 Å and β = 123.11° (Cheng et al., Chemistry of Materials 13, 1841, 2001; COD 4001744). The relaxed volume is 7.9% larger. In the measured cell, the relaxed fractional coordinates put every atom within 0.08 Å of its measured place."], "notes_on_the_results": {"notes": ["Relaxed LiSrBO₃: space group P2_1/c, 24 atoms in the primitive cell, 12.56 Å³ per atom, 3.38 g/cm³", "Neighbours: Li has 5 O at 2.00 to 2.25 Å. Sr has 7 O at 2.56 to 2.76 Å. B has 3 O (1 at 1.39 and 2 at 1.40 Å). O1 has 1 B at 1.40 Å, 2 Li at 2.07 Å and 2 Sr at 2.58 and 2.76 Å. O2 has 1 B at 1.40 Å, 2 Li at 2.00 and 2.13 Å and 2 Sr at 2.56 and 2.60 Å. O3 has 1 B at 1.39 Å, 1 Li at 2.25 Å and 3 Sr (1 at 2.56, 1 at 2.59 and 1 at 2.76 Å). The shortest Li–B distance is 2.40 Å, Li–Li 2.86 Å, Sr–B 3.06 Å, Li–Sr 3.19 Å and Sr–Sr 3.88 Å.", "Formation energy: −2.522 eV per atom, from bcc Li (space group Im-3m), fcc Sr (space group Fm-3m, ferromagnetic in revPBE, unlike the real metal), α-rhombohedral B (space group R-3m) and O₂ molecules.", "Magnetism: no moments survive from a start with parallel spins.", "Band gap (revPBE): 4.42 eV, indirect, from the zone-boundary point k = (0.5, 0, 0) to Γ. The least direct gap is 4.63 eV, at a point near k = (0.02, 0, 0.07). Here k is in the reciprocal axes of the conventional cell."]}, "run_times": {"this_calculation": ["The learned potential PET-MAD, first guess at the structure, which DFT may not use (24 atoms): 10 s on 4 vCPUs (Intel Xeon).", "revPBE single point (24 atoms, 36 k-points, spin-polarised): 10 s on 4 vCPUs (AMD EPYC).", "revPBE single point (24 atoms, 150 k-points): 5 s on 16 vCPUs (AMD EPYC).", "revPBE relaxation (24 atoms, 36 k-points, 8 steps): 6 s on 16 vCPUs (AMD EPYC).", "revPBE single point with band energies (24 atoms, 36 k-points, bands at 85 k-points): 7 s on 16 vCPUs (AMD EPYC).", "revPBE single point with band energies, 2 runs (24 atoms, 36 k-points, bands at 10 k-points): 6 to 7 s each on 4 vCPUs (AMD EPYC).", "Together these used 7.0 vCPU-minutes."]}}